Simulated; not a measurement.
{"property": "XPS core-level shifts at a defect", "host": "bixbyite Y₂O₃", "formula": "Y2O3", "space_group": "Ia-3", "defect": "Ge on a site of Y next to a vacancy of Y", "symbol": "Ge_Y–v_Y(-2)", "charge": -2, "series": ["Core-level shifts of Ge in bixbyite Y₂O₃", "Core-level shifts of the host's atoms around a guest on a site of Y next to a vacancy of Y in bixbyite Y₂O₃"], "method": "Every value is calculated by DFT, and not measured, in the plane-wave PAW program VASP 6.6.1. The cell has 160 sites, on a lattice from r²SCAN in our DFT code, with one mean-value k-point, a cutoff of 410 eV, a finer grid for the density than usual and the PAW files Ge_d_GW, O and Y_sv. The start is the lowest state of this charge in an earlier search of many sites, shapes and spins, in r²SCAN and HSE06. Its relaxation is in the meta-GGA r²SCAN, as a closed shell. That state's bonds, charges and core levels are used to choose at most three atoms, within 5.5 Å of the defect. On that structure, r²SCAN, the screened hybrid HSE06 and the GGA PBEsol give each one's binding energy as the difference of two total energies (ΔSCF), without and with a whole core hole. Its electron leaves the cell, the valence electrons relax, and the atoms and the other core electrons are held. The hole has no spin, and there is no spin–orbit coupling. Such an energy holds a constant of the PAW file, so only its shift is given, from a reference in the same supercell. Our own code aligns each cell with the perfect one by its far atoms' core levels, and takes out the potential of a charged defect's images, as Kumagai and Oba's point charges (Phys. Rev. B 89, 195205) in the crystal's calculated static permittivity. Bader charges are from critic2, with the smooth valence density summed in the whole density's basins, so they can differ from all-electron ones. The warm-ups start from neutral atoms' density, which in a charged cell draws a harmless warning from VASP's mixer (BRMIX).", "definitions": "A positive shift is to a higher binding energy. It's that between two peaks of one sample, with one Fermi level, in the limit of few defects. A defect that moves the Fermi level also moves all the peaks together, which isn't counted. A charged defect's own potential is counted, with no screening by free carriers or by a nearby defect of the other sign. The initial-state part is from the Kohn–Sham core level in the ground state, and the screening part is the rest, which is negative where the electrons screen the hole better than at the reference. The final state is the one that an SCF with a closed shell reached, and there are no satellites, widths or intensities. Few atoms lie beside a dilute defect, so a shift doesn't show that its peak could be seen. A small v is a vacancy.", "lab_check": "This method missed its lab check, whose mark was a mean miss of 25%. On 36 shifts of a host's atom with one or two known bonds changed, r²SCAN's mean miss was 0.63 eV, or 56% of the measured shifts' mean size (59% in HSE06 and 52% in PBEsol). Of the 34 that were measured at 0.3 eV or more, it gave 33 the right sign and 1 almost no shift, but it gave the smaller shift of Si–H in silicon the wrong sign. All are lines of O, C, Si, Ge or As, so no metal's line was checked, and none was measured at a lone defect in a bulk crystal. They are of the same bond at a surface, at an interface or in a film, where its strain, screening and charge differ. Our shift was too large in 13 of the 14 where our defect was charged (mostly O–H), and too small in 15 of the 22 where it was neutral. On 6 shifts between two forms of a guest, mostly in heavily doped or implanted samples, r²SCAN's mean miss was 2.55 eV (89%), with every sign right. Most of that miss is from two shifts in SiO₂ between forms of opposite charge, which it made about 2.5 times too large.", "known_error": "In our tests in r²SCAN, a cell about twice as large moved 35 shifts at 16 charged defects by a mean 0.02 eV (1.5% of their mean size) and at most 0.08, and 12 shifts at 6 neutral ones by a mean 0.04 eV (6%) and at most 0.15, at a deep defect in silicon. A cutoff of 600 eV with harder PAW files for the light elements moved 20 shifts by a mean 0.01 eV (0.7%). Like atoms' core levels in the perfect cells differ by up to 0.04 eV, and mostly by under 0.01, so a shift of under 0.1 eV means little. Searching 61 defects again, with three times the random moves, found a lower state at 7 of their 183 stable charges (4%).", "lines": [{"line": "Ge 2p", "atom": "Ge1", "which": "the defect's own Ge", "neighbours_in_r²SCAN": "4 O at 1.76 to 1.82 Å", "Bader_charge_in_r²SCAN_e": 2.37, "against": "the line of Ge_Y(+1) in the same crystal", "shift_eV": {"r²SCAN": -0.81, "HSE06": -0.81, "PBEsol": -0.78}, "agreement_between_methods": "The three methods agree on the sign. They span 0.03 eV, or 4% of their mean size.", "parts_in_r²SCAN_eV": {"initial_state": -0.82, "screening": 0.01}, "alignment_and_images_included_in_r²SCAN_eV": -0.77, "reference_sites_in_r²SCAN": [{"neighbours": "4 O at 1.82 Å", "Bader_charge_e": 2.39}]}, {"line": "O 1s", "atom": "O3", "which": "the O whose bonds the defect changes most, or one of several such, which is on or near a site of its own, 1.8 Å from the nearest part of the defect", "neighbours_in_r²SCAN": "1 Ge at 1.80 Å and 2 Y at 2.28 to 2.36 Å", "Bader_charge_in_r²SCAN_e": -1.35, "against": "the line of O in the perfect crystal", "shift_eV": {"r²SCAN": 0.24, "HSE06": 0.27, "PBEsol": 0.18}, "agreement_between_methods": "The three methods agree on the sign. They span 0.09 eV, or 39% of their mean size.", "parts_in_r²SCAN_eV": {"initial_state": 0.2, "screening": 0.04}, "alignment_and_images_included_in_r²SCAN_eV": -0.56, "reference_sites_in_r²SCAN": [{"neighbours": "4 Y at 2.25 to 2.33 Å", "Bader_charge_e": -1.47}]}, {"line": "O 1s", "atom": "O9", "which": "of the O at and around the defect, the one with the largest initial-state shift, which is on or near a site of its own, 2.6 Å from the nearest part of the defect", "neighbours_in_r²SCAN": "3 Y at 2.13 to 2.24 Å", "Bader_charge_in_r²SCAN_e": -1.43, "against": "the line of O in the perfect crystal", "shift_eV": {"r²SCAN": -1.24, "HSE06": -1.3, "PBEsol": -1.2}, "agreement_between_methods": "The three methods agree on the sign. They span 0.10 eV, or 8% of their mean size.", "parts_in_r²SCAN_eV": {"initial_state": -1.23, "screening": -0.01}, "alignment_and_images_included_in_r²SCAN_eV": -0.53, "reference_sites_in_r²SCAN": [{"neighbours": "4 Y at 2.25 to 2.33 Å", "Bader_charge_e": -1.47}]}], "structure_in_r²SCAN": {"shape": "One Ge lies 0.49 Å from a 6-fold site of Y, with 4 O at 1.76 to 1.82 Å. A 6-fold site of Y is empty, 3.53 Å from the Ge. The empty site of Y is of kind 1 of 2, which has 6 O at 2.28 Å in the perfect crystal. The site of Y that holds Ge is of kind 2 of 2, which has 6 O at 2.25 to 2.33 Å in the perfect crystal.", "largest_force_eV_per_Å": 0.03, "triplet_above_the_closed_shell_at_this_structure_and_k_point_eV": 4.33, "nearest_and_most_shifted_atoms": {"columns": "atom, x, y and z (Å from the defect's middle), Bader charge (e), and initial-state shift (eV; Ge 2p, O 1s and Y 3d) from its own site in the perfect crystal, or for one of the defect's own atoms from its reference", "rows": ["Ge1 1.331 0.012 -1.160 +2.37 -0.82", "O2 0.707 1.419 -0.310 -1.37 +0.10", "O3 0.226 -1.344 -0.731 -1.35 +0.20", "O4 2.693 -0.847 -0.316 -1.42 +0.45", "O5 2.314 0.706 -2.528 -1.38 +0.71", "O6 0.164 -1.211 2.785 -1.43 -1.05", "O7 -2.848 1.223 -0.527 -1.43 -1.23", "O8 -3.047 -1.521 2.433 -1.42 -1.21", "O9 -2.615 1.708 2.713 -1.43 -1.23", "O10 -0.475 1.593 -2.948 -1.43 -0.96", "O11 -0.040 -1.547 -3.503 -1.42 -1.20", "Y12 1.268 -2.228 1.187 +2.20 -0.16", "Y13 -1.372 -2.592 3.449 +2.19 -0.71", "Y14 -1.300 2.541 -1.177 +2.21 -0.59", "Y15 -3.951 2.269 1.133 +2.20 -0.81", "Y16 -3.638 0.032 3.787 +2.19 -0.78", "Y17 -1.369 -0.005 -4.162 +2.19 -0.96"]}, "references": {"Ge_Y(+1)": "One Ge lies on a 6-fold site of Y, with 4 O at 1.82 Å. The site of Y that holds Ge is of kind 2 of 2, which has 6 O at 2.25 to 2.33 Å in the perfect crystal."}, "primitive_cell_Å": ["5.3045 5.3045 5.3045", "5.3045 -5.3045 -5.3045", "-5.3045 5.3045 -5.3045"], "supercell_matrix": [[-1, 1, 0], [0, -1, 1], [1, 2, 1]], "nearest_image_Å": 15}, "run_times": ["r²SCAN relaxation in VASP, with core levels and a triplet's single point, 2 runs (159 to 160 atoms): 1,400 to 2,672 s each on 16 vCPUs (AMD EPYC, Intel Xeon).", "r²SCAN relaxation of the perfect cell in VASP, with core levels (160 atoms): 748 s on 16 vCPUs (AMD EPYC).", "r²SCAN single point in VASP, and its Bader charges in critic2, 3 runs (159 to 160 atoms): 571 to 1,003 s each on 16 vCPUs (AMD EPYC, Intel Xeon).", "r²SCAN single points without a core hole and with each, in VASP, from a semilocal warm-up, 3 runs (159 to 160 atoms): 994 to 2,408 s each on 16 vCPUs (AMD EPYC, Intel Xeon).", "HSE06 single point without a core hole, in VASP, from a semilocal warm-up, 3 runs (159 to 160 atoms): 4,064 to 5,679 s each on 16 vCPUs (AMD EPYC, Intel Xeon).", "HSE06 single point with a core hole, in VASP, from a semilocal warm-up, 5 runs (159 to 160 atoms): 2,573 to 6,042 s each on 16 vCPUs (AMD EPYC, Intel Xeon).", "PBEsol single points without a core hole and with each, in VASP, from a semilocal warm-up, 3 runs (159 to 160 atoms): 345 to 970 s each on 16 vCPUs (AMD EPYC, Intel Xeon).", "PBEsol single point without a core hole, in VASP, from a semilocal warm-up (160 atoms): 372 s on 16 vCPUs (AMD EPYC)."]}